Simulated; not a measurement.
{"formula": "LaRh6In5", "space_group": "Cmmm", "property": "optical response and colour of a metal", "method": {"name": "r²SCAN", "program": "dft", "known_error": "In our tests on 21 metals, its reflectance near 633 nm missed the measured one by 4 percentage points in the median, but by 19 to 28 in copper, TiN and AuAl₂, and in an earlier test by 38 in VN."}, "notes": ["The spectrum is that of independent particles, without local fields or spin–orbit coupling. The free electrons' damping isn't calculated, but taken as 0.1 eV. The transitions between bands are smeared by 0.1 eV, and their lifetimes, which would smooth peaks and dips, are left out.", "A reflectance is a flat surface's at normal incidence, and the colour is that of its mirror reflection in daylight. They and ε are means over polarisations. The film is free-standing and has that mean ε, and the sunlight is AM1.5G. The sphere is far smaller than the wavelength, and a value for a range is a mean over photon energy.", "r²SCAN misplaces the f levels of La, so the transitions from or to them are unreliable.", "The lowest plasmon is taken as the first energy at which ε₁ rises through zero with an ε₂ under 2, or under 5 if that zero is sharp. The strongest peak of energy loss can lie far higher. Over 8 eV ε₁ often grazes zero, so the plasmon can be many eV wide, and another zero could have counted. Its energy hasn't been tested against measurement."], "structure": {"cell": {"a": 4.535, "b": 13.657, "c": 6.77}, "sites": [["La", "2a", 0, 0, 0], ["Rh", "4l", 0, 0.5, 0.269], ["Rh", "8n", 0, 0.1713, 0.2606], ["In", "2d", 0, 0, 0.5], ["In", "4i", 0, 0.3289, 0], ["In", "4j", 0, 0.334, 0.5]], "relaxed_in": "r²SCAN", "starting_structure": "a calculated one from the Alexandria database"}, "values": {"unscreened_plasma_energy_of_free_electrons_eV": 3.33, "least_unscreened_plasma_energy_over_polarisations_eV": 3.08, "polarisation_of_plasmon_and_onset": "along c", "lowest_plasmon_eV": 12.12, "interband_onset_eV": null, "reflectance_percent": {"450 nm": 51, "550 nm": 51, "633 nm": 51, "650 nm": 51}, "permittivity_at_633_nm": {"ε1": 4.3, "ε2": 21}, "interband_ε2": {"0.5 eV": 38, "0.75 eV": 32, "1 eV": 31, "1.25 eV": 26, "1.5 eV": 22, "2 eV": 20, "3 eV": 13, "5 eV": 9.7}, "colour_CIELAB": {"L*": 77, "a*": 0, "b*": 0, "C*": 0}, "sunlight_absorbed_by_an_opaque_piece_percent": 47, "daylight_through_a_10_nm_film_percent": 23, "width_of_hyperbolic_range_eV": 0.0, "absorption_of_a_small_sphere_in_water_um2_per_um3": {"400 to 700 nm": 14, "700 to 1350 nm": 5.3}, "mean_interband_ε2_from_800_to_2500_nm": 29}, "ground_state": {"method": "r²SCAN", "program": "dft", "energy_above_hull_meV_per_atom": 40, "magnetic_order": "none"}, "notes_on_the_results": {"notes": ["The free electrons' plasma energy is 3.33 eV (3.3 along a, 3.1 along b and 3.6 along c). The plasmon is given for light polarised along c, where the crystal conducts best. That polarisation's ε₁ first rises through zero at 0.78 eV, but with an ε₂ of 35 that is too damped to count as a plasmon. The lowest zero that is sharp, or has little loss, is the plasmon at 12.12 eV.", "For light polarised along c, the ε₂ of the transitions between bands is already over 1 at 0.3 eV, the lowest energy that is looked at, so no onset is given. A clear window, in which it stays under 1 just above the plasmon, is looked for only where the plasmon lies under 5 eV.", "At 633 nm, depending on the polarisation, it reflects 48% along a, 49% along b and 56% along c, a contrast of 8 points.", "The absorption of a small sphere of it in water has no strong, clear peak between 0.5 and 5 eV, but rises to 44 μm² per μm³ by 5 eV. The sphere's plasmon needs ε₁ near −3.5 and a small ε₂.", "From 4.86 eV to 6.50 eV, ε₁ is negative for one polarisation and positive for another, and that is the widest of several such stretches. But to count as hyperbolic it has to be larger in size than ε₂ in both, and no such range is 0.05 eV wide. Within that stretch it comes nearest at 6.16 eV, where ε is 0.20 + 7.8i along a, 1.2 + 8.2i along b and −1.1 + 7.2i along c."]}, "run_times": {"this_property": ["r²SCAN single point with independent-particle optics (12 atoms, 320 k-points, 80-point k-mesh for the optics, 195 bands, k·p interpolation between the k-points): 2.1 min on 4 vCPUs (AMD EPYC)."]}}